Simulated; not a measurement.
{"formula": "C6H20N4Si", "space_group": "P-1", "property": "electric field gradients and quadrupole couplings", "method": {"name": "r²SCAN+rVV10", "program": "dft", "known_error": "In our tests on 74 crystals, 83 quadrupole couplings of various elements lay typically 10% from the measured ones, and within 25% four times in five, though small ones can be far off."}, "notes": ["The gradients are for atoms at rest. Vzz is the tensor's principal value of largest size. A coupling is the size of eQVzz/h, for the isotope's tabulated quadrupole moment Q (Stone, IAEA, INDC(NDS)-0833, 2021). A site's number counts its element's sites in the structure's order.", "Our tests had no ²H, and no ¹⁴N in a molecule. Where water or a CH₃, NH₃ or NH₄ group turns, a measured coupling is an average, and can be far smaller.", "The remaining notes are on the crystal's structure and ground state.", "In a crystal of molecules, the gap in r²SCAN+rVV10 was typically 35 to 45% narrower than by G₀W₀ in our tests."], "caution": "Some of these results are doubtful; see the notes after them.", "values": {"sites": {"N1": {"Vzz_1e21_V_per_m2": -11.9, "asymmetry": 0.77, "Vzz_axis": "at 88° to the line to its nearest atom, an H", "isotope": "14N", "quadrupole_coupling_size_MHz": 5.87, "highest_NQR_line_MHz": 5.53}, "N2": {"Vzz_1e21_V_per_m2": -11.6, "asymmetry": 0.8, "Vzz_axis": "at 84° to the line to its nearest atom, an H", "isotope": "14N", "quadrupole_coupling_size_MHz": 5.75, "highest_NQR_line_MHz": 5.46}, "N3": {"Vzz_1e21_V_per_m2": -13.0, "asymmetry": 0.38, "Vzz_axis": "at 77° to its shortest bond (to N)", "isotope": "14N", "quadrupole_coupling_size_MHz": 6.45, "highest_NQR_line_MHz": 5.45}, "N4": {"Vzz_1e21_V_per_m2": -12.9, "asymmetry": 0.39, "Vzz_axis": "at 76° to its shortest bond (to N)", "isotope": "14N", "quadrupole_coupling_size_MHz": 6.36, "highest_NQR_line_MHz": 5.38}, "H1": {"Vzz_1e21_V_per_m2": 2.8, "asymmetry": 0.05, "isotope": "2H", "quadrupole_coupling_size_MHz": 0.194, "highest_NQR_line_MHz": 0.148}, "H2": {"Vzz_1e21_V_per_m2": 2.85, "asymmetry": 0.03, "isotope": "2H", "quadrupole_coupling_size_MHz": 0.197, "highest_NQR_line_MHz": 0.149}, "H3": {"Vzz_1e21_V_per_m2": 2.86, "asymmetry": 0.03, "isotope": "2H", "quadrupole_coupling_size_MHz": 0.197, "highest_NQR_line_MHz": 0.15}, "H4": {"Vzz_1e21_V_per_m2": 3.3, "asymmetry": 0.23, "isotope": "2H", "quadrupole_coupling_size_MHz": 0.228, "highest_NQR_line_MHz": 0.184}, "H5": {"Vzz_1e21_V_per_m2": 2.9, "asymmetry": 0.03, "isotope": "2H", "quadrupole_coupling_size_MHz": 0.2, "highest_NQR_line_MHz": 0.152}, "H6": {"Vzz_1e21_V_per_m2": 2.74, "asymmetry": 0.06, "isotope": "2H", "quadrupole_coupling_size_MHz": 0.189, "highest_NQR_line_MHz": 0.145}, "H7": {"Vzz_1e21_V_per_m2": 2.82, "asymmetry": 0.03, "isotope": "2H", "quadrupole_coupling_size_MHz": 0.195, "highest_NQR_line_MHz": 0.148}, "H8": {"Vzz_1e21_V_per_m2": 2.59, "asymmetry": 0.07, "isotope": "2H", "quadrupole_coupling_size_MHz": 0.179, "highest_NQR_line_MHz": 0.137}, "H9": {"Vzz_1e21_V_per_m2": 3.3, "asymmetry": 0.23, "isotope": "2H", "quadrupole_coupling_size_MHz": 0.228, "highest_NQR_line_MHz": 0.184}, "H10": {"Vzz_1e21_V_per_m2": 2.89, "asymmetry": 0.03, "isotope": "2H", "quadrupole_coupling_size_MHz": 0.199, "highest_NQR_line_MHz": 0.151}, "H11": {"Vzz_1e21_V_per_m2": 2.8, "asymmetry": 0.05, "isotope": "2H", "quadrupole_coupling_size_MHz": 0.194, "highest_NQR_line_MHz": 0.148}, "H12": {"Vzz_1e21_V_per_m2": 2.81, "asymmetry": 0.05, "isotope": "2H", "quadrupole_coupling_size_MHz": 0.194, "highest_NQR_line_MHz": 0.148}, "H13": {"Vzz_1e21_V_per_m2": 2.9, "asymmetry": 0.03, "isotope": "2H", "quadrupole_coupling_size_MHz": 0.2, "highest_NQR_line_MHz": 0.152}, "H14": {"Vzz_1e21_V_per_m2": 2.63, "asymmetry": 0.07, "isotope": "2H", "quadrupole_coupling_size_MHz": 0.182, "highest_NQR_line_MHz": 0.139}, "H15": {"Vzz_1e21_V_per_m2": 2.61, "asymmetry": 0.07, "isotope": "2H", "quadrupole_coupling_size_MHz": 0.18, "highest_NQR_line_MHz": 0.138}, "H16": {"Vzz_1e21_V_per_m2": 2.76, "asymmetry": 0.06, "isotope": "2H", "quadrupole_coupling_size_MHz": 0.191, "highest_NQR_line_MHz": 0.146}, "H17": {"Vzz_1e21_V_per_m2": 2.76, "asymmetry": 0.06, "isotope": "2H", "quadrupole_coupling_size_MHz": 0.191, "highest_NQR_line_MHz": 0.146}, "H18": {"Vzz_1e21_V_per_m2": 2.75, "asymmetry": 0.06, "isotope": "2H", "quadrupole_coupling_size_MHz": 0.19, "highest_NQR_line_MHz": 0.146}, "H19": {"Vzz_1e21_V_per_m2": 2.62, "asymmetry": 0.06, "isotope": "2H", "quadrupole_coupling_size_MHz": 0.181, "highest_NQR_line_MHz": 0.139}, "H20": {"Vzz_1e21_V_per_m2": 2.82, "asymmetry": 0.05, "isotope": "2H", "quadrupole_coupling_size_MHz": 0.195, "highest_NQR_line_MHz": 0.149}, "Si": {"Vzz_1e21_V_per_m2": -2.27, "asymmetry": 0.29}, "C1": {"Vzz_1e21_V_per_m2": -1.27, "asymmetry": 0.12}, "C2": {"Vzz_1e21_V_per_m2": 2.16, "asymmetry": 0.21}, "C3": {"Vzz_1e21_V_per_m2": -1.25, "asymmetry": 0.19}, "C4": {"Vzz_1e21_V_per_m2": 2.06, "asymmetry": 0.24}, "C5": {"Vzz_1e21_V_per_m2": 2.13, "asymmetry": 0.24}, "C6": {"Vzz_1e21_V_per_m2": 2.08, "asymmetry": 0.25}}}, "structure": {"cell": {"a": 8.133, "b": 8.433, "c": 8.528, "alpha": 116.74, "beta": 98.01, "gamma": 89.83}, "sites": [["N", "2i", 0.1118, 0.2788, 0.1651], ["N", "2i", 0.1953, 0.7367, 0.0731], ["N", "2i", 0.2247, 0.9164, 0.2067], ["N", "2i", 0.2336, 0.4021, 0.1705], ["H", "2i", 0.0071, 0.9179, 0.3107], ["H", "2i", 0.0756, 0.4059, 0.586], ["H", "2i", 0.0726, 0.3683, 0.7735], ["H", "2i", 0.1587, 0.1724, 0.179], ["H", "2i", 0.1412, 0.8126, 0.6559], ["H", "2i", 0.1636, 0.0855, 0.4562], ["H", "2i", 0.1668, 0.9805, 0.8778], ["H", "2i", 0.1843, 0.8611, 0.4186], ["H", "2i", 0.2063, 0.6442, 0.12], ["H", "2i", 0.2632, 0.4274, 0.7292], ["H", "2i", 0.2461, 0.56, 0.4444], ["H", "2i", 0.2738, 0.2458, 0.9089], ["H", "2i", 0.3272, 0.8356, 0.8018], ["H", "2i", 0.3956, 0.3968, 0.3854], ["H", "2i", 0.4081, 0.2084, 0.0707], ["H", "2i", 0.4251, 0.0982, 0.3667], ["H", "2i", 0.4392, 0.4054, 0.0484], ["H", "2i", 0.4208, 0.5896, 0.3534], ["H", "2i", 0.4611, 0.8737, 0.3198], ["H", "2i", 0.4617, 0.9435, 0.1516], ["Si", "2i", 0.0977, 0.6899, 0.8626], ["C", "2i", 0.1306, 0.4506, 0.7248], ["C", "2i", 0.1405, 0.9464, 0.3562], ["C", "2i", 0.1924, 0.8435, 0.7926], ["C", "2i", 0.3291, 0.492, 0.3483], ["C", "2i", 0.3444, 0.3106, 0.0425], ["C", "2i", 0.4028, 0.9598, 0.2644]], "relaxed_in": "r²SCAN+rVV10", "starting_structure": "a measured one from the Crystallography Open Database"}, "ground_state": {"method": "r²SCAN+rVV10", "program": "dft", "energy_above_hull_meV_per_atom": 201, "magnetic_order": "none"}, "notes_on_the_results": {"notes": ["By Löwdin's projections, N1's p orbital along the axis of Vzz holds 1.81 electrons, and the two across it 1.23 each on average; N3's p orbital along the axis of Vzz holds 1.68 electrons, and the two across it 1.07 each on average; N4's p orbital along the axis of Vzz holds 1.67 electrons, and the two across it 1.07 each on average. These counts move charge from anions to cations, so they compare only between sites with like neighbours, and to about 0.03 electron. In our tests such counts followed large changes of a gradient, but not always those of about 10%.", "Where the asymmetry is near 1, Vzz's sign and axis say little.", "The remaining notes are on the crystal's structure and ground state.", "Its volume ends 6% smaller than in the measured structure from which it began. The calculation leaves out thermal and zero-point expansion."]}, "run_times": {"this_property": ["r²SCAN+rVV10 single point with electric field gradients (62 atoms, 100 k-points): 24 s on 16 vCPUs (AMD EPYC).", "r²SCAN+rVV10 single point (62 atoms, 100 k-points): 41 s on 16 vCPUs (AMD EPYC).", "Together these used 17 vCPU-minutes."]}}